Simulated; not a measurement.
{"formula": "HfZr2NiRh2Al3", "space_group": "Amm2", "property": "Bader charges", "method": {"name": "r²SCAN, with Bader's analysis of the density", "program": "our DFT code", "known_error": "In our tests on over 100 crystals, our DFT code's and VASP's mean charges of an element differed by 0.01 e in the median, and by about 0.3 e at most, in perchlorates, where our DFT code's match a calculation with all the electrons."}, "notes": ["A Bader charge is not an oxidation state: in a salt it's usually smaller, and in an alloy it also counts how the atoms share the space.", "Our own script averages the atoms' charges, and gives any maximum of the density on a bond between two like atoms of a non-metal or metalloid to those atoms.", "Electrons between the atoms, as in an electride, count as an atom's unless the density has a maximum there.", "The values leave out spin–orbit coupling."], "values": {"mean_charges_e": {"Hf": 1.6, "Zr": 1.57, "Ni": -3.01, "Rh": -2.53, "Al": 1.11}, "mean_basin_volumes_Å3": {"Hf": 14.0, "Zr": 13.9, "Ni": 24.6, "Rh": 25.7, "Al": 10.5}}, "structure": {"cell": {"a": 3.441, "b": 12.23, "c": 7.093}, "sites": [["Hf", "2a", 0, 0, 0], ["Zr", "4d", 0, 0.2028, 0.3928], ["Ni", "2a", 0, 0, 0.597], ["Rh", "4e", 0.5, 0.1653, 0.095], ["Al", "2b", 0.5, 0, 0.35], ["Al", "4e", 0.5, 0.1224, 0.7191]], "relaxed_in": "r²SCAN", "starting_structure": "a calculated one from the Open Quantum Materials Database"}, "ground_state": {"method": "r²SCAN", "program": "our DFT code", "energy_above_hull_meV_per_atom": 1, "magnetic_order": "none"}, "run_times": {"this_property": ["Our DFT code, r²SCAN single point with Bader charges (9 atoms, 576 k-points): 68 s on 4 vCPUs (AMD EPYC)."]}}